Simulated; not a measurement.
{"material": "amorphous Si₆₀La₂₆Al₁₄ oxide", "nominal_atomic_percent": {"Al": 5.0, "La": 9.29, "O": 64.29, "Si": 21.43}, "how_its_cells_were_made": "The learned potential PET-MAD-S 1.6 cooled 6 melts of about 98 atoms (starting temperature 3900 to 4300 K) at 85 to 95 K/ps, with its pressure corrected to DFT's, to 45% of their starting temperature, and then to 300 K in a few ps. VASP, in r²SCAN+rVV10 without spin, then relaxed each glass's atoms and volume at 0 K. Springs kept the hot anions from pairing. So fast a quench leaves more disorder than a real glass has, and the composition may really crystallise or unmix.", "cells": 6, "density": {"method": "The volume that VASP's r²SCAN+rVV10 gave after the learned potential's quench.", "known_error": "It was 4% from the measured density (root mean square) in 45 oxide glasses and dense films.", "g_per_cm3": 3.62}, "thermal_conductivity": {"method": "Calculated by the harmonic theory of Allen and Feldman, in r²SCAN+rVV10 without spin, by our plane-wave PAW DFT code. That relaxed each cell's atoms again at its volume, to 0.003 eV/Å, and found its force constants by perturbation theory, at 500 eV and Γ. They were interpolated to 4×4×4 wavevectors, with the long-ranged forces of the Born charges. A mode's diffusivity sums its couplings to the others by the heat flux, and we gave that sum's delta function a Gaussian's standard deviation of 1.3 to 1.4 meV, which is four spacings of the lower half of the modes. The modes have Bose–Einstein statistics, and the structure is frozen at every temperature. Anharmonicity, the long free paths of sound waves, any electrons' heat and a film's interfaces are left out.", "known_error": "It usually reads low, and it failed its check on films. For about 55 bulk oxide glasses at room temperature, it gave a median 0.8 of the measured value, and 0.65 to 1.1 for eight in ten. About a quarter of those were measured as diffusivities, which we multiplied by our own heat capacities. For 19 oxide and nitride films the median was 0.8 too, but that range was 0.5 to 1.6, and it predicted the changes between one laboratory's films no better than assuming none. In–Zn and In–Ga–Zn oxides read 0.45 to 0.75, and no oxide of Hf or Zr could be checked. Other temperatures are nearly unchecked, and the cold values can be much lower still, as Si₃N₄'s was at 100 K.", "numerical_tests": "In tests on three to fourteen oxide cells each, other k-points, a higher cutoff or HSE06 moved the value at 300 K by under 2%. Twice the atoms moved Al₂O₃'s by 2%, and SiO₂'s by −1 ± 8%. VASP's force constants, with our own sum, agreed within 3% in two cells.", "cautions": ["Some of these results are doubtful; see the notes after them."], "at_300_k_w_per_m_k": 0.714, "its_standard_error_over_the_cells": 0.02, "by_cell_at_300_k_w_per_m_k": {"1": 0.703, "2": 0.734, "3": 0.708, "4": 0.701, "5": 0.797, "6": 0.644}, "thermal_diffusivity_at_300_k_mm2_per_s": 0.369, "by_temperature_w_per_m_k": {"100 K": 0.374, "150 K": 0.505, "200 K": 0.597, "250 K": 0.664, "300 K": 0.714, "400 K": 0.783, "500 K": 0.825, "600 K": 0.853}, "notes_on_the_results": {"cautions": ["In cell 5, some interpolated modes away from Γ are imaginary, and are left out."]}}, "minimum_thermal_conductivity": {"method": "Cahill and Pohl's formula, for comparison, with the speeds of sound from Voigt's averages of VASP's r²SCAN+rVV10 elastic constants. For those a learned potential proposed how the ions follow a strain.", "known_error": "For about 75 oxides and nitrides, the value at 300 K was a median 1.0 times the measured one, and 0.7 to 1.6 for eight in ten. Such cells' Young's moduli average about a fifth under the measured ones, so the speeds are probably a tenth low.", "longitudinal_and_transverse_speeds_km_per_s": [5.07, 2.85], "at_300_k_w_per_m_k": 0.93, "at_high_temperature_w_per_m_k": 1.0}, "thermodynamics": {"method": "Our harmonic sums over the same r²SCAN+rVV10 modes of our DFT code, at constant volume.", "known_error": "They weren't checked against measurements. They leave out anharmonicity, expansion, the glass transition and the configurational entropy.", "heat_capacity_j_per_g_k": {"100 K": 0.215, "150 K": 0.321, "200 K": 0.407, "250 K": 0.477, "300 K": 0.534, "400 K": 0.618, "500 K": 0.673, "600 K": 0.71}, "vibrational_entropy_at_300_k_j_per_k_and_mole_of_atoms": 17.0, "zero_point_energy_mev_per_atom": 90.2}, "vibrations": {"method": "Our sums over the same harmonic r²SCAN+rVV10 modes and Allen–Feldman diffusivities of our DFT code, with the cells pooled. A participation ratio is 1 where all atoms share a mode's energy equally.", "known_error": "They weren't checked against measurements. In four cells of various glasses, VASP's wavenumbers agreed within about 5 cm⁻¹ (root mean square). So small a cell describes the lowest band poorly, and overstates a localised mode's participation ratio.", "columns": ["per cent of the modes", "their mean diffusivity in mm²/s", "per cent of the conductivity at 300 K", "their mean participation ratio at Γ", "per cent of the infrared intensity at Γ, by the Born charges of every cell"], "by_wavenumber_per_cm": {"0 to 100": [8.7, 0.632, 22.6, 0.21, 0.9], "100 to 200": [14.7, 0.458, 26.8, 0.38, 4.0], "200 to 300": [12.9, 0.362, 17.3, 0.44, 4.5], "300 to 400": [12.5, 0.331, 13.6, 0.42, 6.0], "400 to 500": [11.9, 0.295, 10.0, 0.43, 11.4], "500 to 600": [6.8, 0.208, 3.4, 0.33, 5.0], "600 to 700": [5.2, 0.206, 2.1, 0.28, 4.5], "700 to 800": [5.7, 0.151, 1.3, 0.21, 6.0], "800 to 900": [3.8, 0.069, 0.3, 0.09, 10.0], "900 to 1000": [7.6, 0.154, 1.1, 0.16, 22.4], "1000 to 1100": [7.2, 0.214, 1.1, 0.17, 18.1], "1100 to 1200": [2.9, 0.196, 0.3, 0.08, 6.7], "1200 to 1300": [0.2, 0.091, 0.0, 0.03, 0.4]}}, "dielectric_response": {"method": "Perturbation theory in r²SCAN+rVV10 by our DFT code, on a shifted 2×2×2 mesh, with the ions' part from the harmonic modes at Γ. One soft mode can dominate that part in a cell, so these are medians over every cell.", "known_error": "These weren't themselves checked against measurements. In 356 oxide cells both constants were a median 2% above those of a method in VASP, whose static constant erred by about 25% against measured oxides. That one was 1.6 to 1.8 times too high for five of nine films with much La or Zr, and only 0.4 to 0.6 of the four highest measured constants, those of Nb₂O₅, SrTa₂O₆, LaLuO₃ and a bismuth borate.", "electronic_dielectric_constant": 2.81, "static_dielectric_constant": 9.13, "mean_born_charges_e": {"Al": 2.77, "La": 3.92, "O": -1.85, "Si": 3.22}}, "run_times": ["r²SCAN+rVV10 relaxation, perturbation theory with a field and Allen–Feldman sums in our DFT code, 6 runs (98 atoms): 414 to 537 s each on 16 vCPUs (AMD EPYC)."]}